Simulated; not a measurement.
{"material": "amorphous SiO₂/largely crystalline HfO₂ with an oxide layer of 75% Li and 25% Sr", "family": "dipole layers between amorphous silica and largely crystalline hafnia", "design": {"dopant": "Sr", "codopant": "Li", "share": 75}, "added_cations_1e14_per_cm2": {"Li": 5.44, "Sr": 1.81}, "method": "Learned potentials made this structure. NEP89 quenched the two films, and PET-MAD relaxed them, and then, with every mass set to 25 u, melted the middle of the stack at 5000 K, held it at 3200 K for 4.5 ps, cooled it to 1400 K in 9 ps and then to 100 K, and relaxed it. r²SCAN at 500 eV (PAW, Γ point, dipole correction) then relaxed it for up to 12 steps, towards 0.12 eV/Å. Atoms tagged 0 stayed where the potentials put them, and those tagged 2 moved as one body. The undoped stacks' and crystalline oxides' values were calculated beforehand in the DFT code, with the same PAW files. A threshold shift is the vacuum step of a blank, which is the same stack with a layer of HfO₂, less this stack's.", "check_against_measurements": "This method missed its check: for six elements, differences between mean shifts were 0.32 V off, where 0.25 was allowed and predicting no change gives 0.44. That supports a large change's direction, and not its size. The other quantities are unchecked. No measured shift was compared for Li. Measured with Sr alone, in other stacks: the most negative of five caps of unknown dose (Kirsch et al., Applied Physics Letters, 2008), whose shifts were 0.25 to 0.6 V in size (Sivasubramani et al., VLSI Symposium 2007).", "limits": "There is no silicon channel, gate metal or fixed charge, and the layer was put at the interface by hand. The potentials have no explicit long-range electrostatics. PET-MAD's energies favour large dipoles more than r²SCAN's do, so it probably exaggerates differences between layers. The slab's free faces can set its gap. The melt's height is fixed by an assumed volume for each oxide, which the added thickness mostly repeats.", "note": "This is one small glass. Its step scatters from glass to glass by 0.6 to 1.2 V, depending on the layer, so only the mean of many is a prediction. A state's shares are as the DFT code divides it among the atoms, and another division would give other shares.", "zero_of_the_shifts": "The blank only adds HfO₂ to HfO₂, which should shift nothing, yet its vacuum step lies 0.26 ± 0.05 V from that of the stack with no layer, for an unknown cause. So the zero of these shifts is unsure by about that much, and those from the blank were mostly more negative than the measured ones.", "threshold_shift_of_all_cells_V": {"mean": -1.035, "standard_error": 0.076, "cells": 128, "mean_from_the_stack_with_no_layer": -0.77}, "r2SCAN": {"vacuum_step_hafnia_less_silica_eV": -0.924, "slab_gap_eV": 4.536, "highest_filled_state_shares": {"O": 0.96, "Si": 0.0, "Hf": 0.04, "Li": 0.0, "Sr": 0.0}, "lowest_empty_state_shares": {"O": 0.39, "Si": 0.0, "Hf": 0.61, "Li": 0.0, "Sr": 0.0}, "threshold_shift_V": -0.445, "largest_force_left_eV_per_angstrom": 0.084, "dopants": {"Li": {"effective_coordination_number": 3.55, "oxygen_bond_angstrom": 1.993, "share_of_its_oxygens_on_Si": 0.42, "share_of_its_oxygens_on_Hf": 0.74}, "Sr": {"effective_coordination_number": 4.89, "oxygen_bond_angstrom": 2.525, "share_of_its_oxygens_on_Si": 0.92, "share_of_its_oxygens_on_Hf": 0.58}}, "Si_O_Si_bridges": 41, "oxygens_on_one_Si": 14, "O_O_bonds": 0}, "structure_from_the_learned_potentials": {"cell_angstrom": [10.5, 10.5, 28.0], "elements": "O O Si O O O O Si Si O O Si O O O Si O O Si Si Si O O Si O O O Si O O Si Si O O O O O Si Si O O O Si Si O O Si O O Si O O O O O O O O O Si O Si Si O O O O Si Si O O Si Hf O O O Hf Hf O O O Hf O Hf O Hf Hf O O Hf Hf O O O O Hf O O O O Hf Hf O Hf Hf O O O O O O O O O Hf Hf Hf Hf O O O O O Hf O O Hf O O O O Hf O O O Hf Hf O O O Hf O O O Li O Li O O O Li Li Sr Li O Li Sr", "tags": "1000101110101100011011011111001100111011010100010001010111100101000010001122121211112122222221222112121221121122111212221221111111121222112212211111111111111", "positions_angstrom": [[9.498, 1.682, 11.364], [0.514, 7.755, 8.122], [7.578, 5.099, 6.16], [5.448, 2.96, 7.514], [10.491, 9.765, 10.661], [6.96, 9.418, 5.943], [9.508, 8.677, 12.934], [9.34, 2.31, 12.883], [2.604, 0.564, 9.557], [1.35, 4.02, 5.576], [1.197, 8.672, 15.252], [0.034, 3.964, 6.56], [1.228, 1.382, 9.839], [5.297, 2.702, 12.687], [3.249, 5.728, 5.806], [6.077, 6.374, 8.414], [7.47, 6.648, 5.586], [9.785, 6.375, 9.747], [10.215, 0.812, 10.204], [3.808, 7.034, 6.57], [5.716, 3.028, 11.111], [10.381, 3.57, 12.952], [5.039, 7.69, 5.742], [6.38, 3.039, 13.93], [3.348, 7.614, 14.232], [7.845, 9.79, 10.389], [6.368, 1.63, 10.566], [4.111, 9.189, 11.083], [6.71, 7.757, 7.847], [0.316, 5.029, 7.752], [6.597, 0.118, 9.881], [0.345, 9.11, 12.116], [4.504, 6.445, 7.944], [2.979, 3.756, 7.647], [7.856, 2.919, 13.209], [3.063, 10.44, 11.011], [9.546, 1.213, 14.054], [4.164, 3.02, 8.471], [6.377, 6.006, 11.541], [6.24, 2.005, 15.186], [4.05, 3.232, 5.323], [1.944, 6.133, 9.59], [5.555, 2.891, 5.908], [1.959, 7.27, 15.119], [9.461, 0.794, 8.754], [3.743, 1.508, 8.88], [9.966, 0.881, 7.225], [5.298, 9.621, 10.122], [0.534, 10.145, 6.912], [2.902, 4.169, 6.056], [2.411, 9.718, 8.652], [6.107, 6.456, 10.006], [6.595, 4.036, 5.396], [6.615, 4.395, 11.372], [0.008, 2.388, 6.948], [8.379, 8.997, 15.312], [4.624, 9.126, 12.647], [3.483, 7.717, 10.847], [1.092, 7.707, 11.722], [0.559, 6.25, 8.763], [9.084, 4.483, 5.995], [4.81, 7.696, 13.489], [1.488, 8.949, 7.566], [4.63, 3.565, 9.972], [8.576, 0.774, 6.415], [6.12, 1.372, 5.733], [6.996, 5.216, 7.696], [7.029, 0.372, 6.669], [2.236, 6.685, 11.097], [2.605, 8.134, 6.68], [6.599, 0.377, 8.294], [6.583, 7.89, 6.223], [1.809, 2.053, 17.025], [3.022, 8.768, 18.972], [6.6, 5.442, 22.668], [1.681, 0.194, 20.862], [4.25, 3.484, 18.628], [2.792, 8.941, 21.144], [8.586, 3.433, 16.828], [9.458, 3.692, 20.664], [7.821, 0.415, 17.079], [1.636, 4.37, 13.879], [8.269, 2.037, 19.013], [9.558, 3.86, 18.541], [4.158, 1.944, 22.633], [1.892, 6.984, 18.373], [0.205, 0.19, 22.25], [4.211, 0.195, 20.668], [9.406, 1.944, 22.624], [2.795, 1.944, 21.153], [8.042, 5.441, 21.141], [9.405, 5.446, 22.62], [6.601, 8.937, 22.669], [2.929, 1.91, 18.988], [1.349, 1.942, 22.677], [5.456, 0.188, 22.254], [4.208, 3.691, 20.669], [0.242, 5.606, 18.381], [1.065, 10.13, 13.121], [6.927, 3.689, 20.862], [4.69, 5.002, 15.92], [5.455, 7.189, 22.247], [8.029, 7.045, 17.014], [5.456, 3.69, 22.254], [8.044, 1.941, 21.146], [5.801, 4.075, 17.456], [0.377, 8.245, 18.136], [1.678, 3.692, 20.863], [5.111, 6.437, 12.517], [8.422, 9.051, 18.998], [9.455, 7.19, 20.657], [6.928, 0.19, 20.859], [8.195, 5.382, 19.064], [3.105, 5.402, 19.045], [6.958, 2.196, 17.086], [0.203, 3.692, 22.252], [6.702, 8.352, 16.407], [2.792, 5.443, 21.147], [1.347, 5.444, 22.671], [9.459, 0.195, 20.662], [0.306, 2.282, 18.338], [4.206, 7.189, 20.663], [6.6, 1.938, 22.673], [4.096, 0.035, 18.41], [6.134, 4.496, 14.621], [1.214, 2.887, 15.31], [9.32, 0.348, 18.337], [5.471, 9.287, 17.716], [3.252, 3.6, 16.927], [3.433, 4.659, 14.445], [0.969, 6.126, 14.497], [0.203, 7.191, 22.244], [2.553, 6.714, 16.528], [1.674, 7.192, 20.852], [4.158, 8.94, 22.619], [8.042, 8.94, 21.139], [9.254, 7.203, 18.543], [5.38, 1.698, 18.318], [6.926, 7.191, 20.852], [1.35, 8.938, 22.669], [10.046, 9.891, 14.856], [9.407, 8.942, 22.614], [4.156, 5.444, 22.624], [3.052, 0.486, 16.724], [9.809, 2.344, 15.61], [6.016, 8.058, 14.483], [7.045, 5.518, 17.506], [5.44, 6.68, 16.715], [2.082, 5.405, 12.065], [0.022, 0.462, 16.58], [7.971, 7.794, 13.884], [7.976, 8.702, 11.768], [9.781, 5.831, 11.999], [9.022, 8.267, 9.379], [7.619, 6.808, 12.159], [4.801, 7.625, 18.791], [3.076, 10.351, 14.325]]}, "structure_after_r2SCAN": {"cell_angstrom": [10.5, 10.5, 28.0], "elements": "O O Si O O O O Si Si O O Si O O O Si O O Si Si Si O O Si O O O Si O O Si Si O O O O O Si Si O O O Si Si O O Si O O Si O O O O O O O O O Si O Si Si O O O O Si Si O O Si Hf O O O Hf Hf O O O Hf O Hf O Hf Hf O O Hf Hf O O O O Hf O O O O Hf Hf O Hf Hf O O O O O O O O O Hf Hf Hf Hf O O O O O Hf O O Hf O O O O Hf O O O Hf Hf O O O Hf O O O Li O Li O O O Li Li Sr Li O Li Sr", "tags": "1000101110101100011011011111001100111011010100010001010111100101000010001122121211112122222221222112121221121122111212221221111111121222112212211111111111111", "positions_angstrom": [[9.564, 1.484, 11.353], [0.514, 7.755, 8.122], [7.578, 5.099, 6.16], [5.448, 2.96, 7.514], [10.584, 9.597, 10.513], [6.96, 9.418, 5.943], [9.597, 8.464, 12.747], [9.504, 2.137, 12.85], [2.669, 0.52, 9.583], [1.35, 4.02, 5.576], [1.301, 8.331, 15.038], [0.034, 3.964, 6.56], [1.279, 1.296, 9.894], [5.448, 2.619, 12.636], [3.249, 5.728, 5.806], [6.077, 6.374, 8.414], [7.47, 6.648, 5.586], [9.844, 6.365, 9.802], [10.271, 0.677, 10.168], [3.808, 7.034, 6.57], [5.816, 2.931, 11.051], [10.601, 3.344, 12.897], [5.039, 7.69, 5.742], [6.595, 2.88, 13.835], [3.465, 7.435, 14.028], [7.94, 9.699, 10.328], [6.431, 1.515, 10.544], [4.242, 9.059, 11.013], [6.71, 7.757, 7.847], [0.316, 5.029, 7.752], [6.679, 0.026, 9.852], [0.434, 8.912, 11.965], [4.504, 6.445, 7.944], [2.979, 3.756, 7.647], [8.049, 2.827, 13.086], [3.206, 10.338, 10.994], [9.67, 1.023, 14.009], [4.164, 3.02, 8.471], [6.504, 5.844, 11.466], [6.526, 1.784, 15.032], [4.05, 3.232, 5.323], [1.998, 6.081, 9.477], [5.555, 2.891, 5.908], [2.143, 6.975, 14.944], [9.461, 0.794, 8.754], [3.743, 1.508, 8.88], [9.966, 0.881, 7.225], [5.398, 9.502, 10.031], [0.534, 10.145, 6.912], [2.902, 4.169, 6.056], [2.411, 9.718, 8.652], [6.158, 6.401, 9.99], [6.595, 4.036, 5.396], [6.777, 4.256, 11.222], [0.008, 2.388, 6.948], [8.591, 8.674, 15.129], [4.823, 8.937, 12.549], [3.596, 7.608, 10.741], [1.236, 7.526, 11.659], [0.559, 6.25, 8.763], [9.084, 4.483, 5.995], [4.964, 7.49, 13.387], [1.488, 8.949, 7.566], [4.679, 3.508, 9.975], [8.576, 0.774, 6.415], [6.12, 1.372, 5.733], [6.996, 5.216, 7.696], [7.029, 0.372, 6.669], [2.378, 6.541, 10.988], [2.605, 8.134, 6.68], [6.599, 0.377, 8.294], [6.583, 7.89, 6.223], [2.26, 1.705, 16.81], [3.437, 8.398, 18.767], [7.057, 5.052, 22.453], [2.138, -0.196, 20.647], [4.67, 3.107, 18.431], [3.249, 8.551, 20.929], [8.984, 3.115, 16.629], [9.915, 3.302, 20.448], [8.225, 0.098, 16.842], [1.972, 4.085, 13.672], [8.706, 1.672, 18.8], [9.986, 3.509, 18.336], [4.615, 1.554, 22.417], [2.293, 6.634, 18.198], [0.663, -0.2, 22.034], [4.668, -0.196, 20.453], [9.864, 1.553, 22.408], [3.252, 1.553, 20.938], [8.499, 5.051, 20.925], [9.862, 5.056, 22.404], [7.059, 8.547, 22.454], [3.35, 1.526, 18.779], [1.806, 1.552, 22.461], [5.914, -0.202, 22.038], [4.666, 3.301, 20.454], [0.662, 5.24, 18.168], [1.13, 9.947, 12.974], [7.385, 3.299, 20.646], [4.936, 4.769, 15.848], [5.912, 6.799, 22.031], [8.412, 6.677, 16.793], [5.913, 3.3, 22.039], [8.501, 1.551, 20.931], [6.176, 3.754, 17.277], [0.783, 7.877, 17.94], [2.136, 3.302, 20.648], [5.227, 6.223, 12.425], [8.819, 8.67, 18.766], [9.913, 6.8, 20.442], [7.385, -0.2, 20.644], [8.613, 5.006, 18.847], [3.535, 5.03, 18.815], [7.354, 1.876, 16.886], [0.66, 3.301, 22.037], [7.029, 7.991, 16.284], [3.249, 5.053, 20.931], [1.805, 5.054, 22.455], [9.917, -0.195, 20.446], [0.755, 1.984, 18.076], [4.663, 6.799, 20.447], [7.058, 1.548, 22.457], [4.5, -0.326, 18.227], [6.38, 4.325, 14.54], [1.727, 2.432, 15.008], [9.699, -0.031, 18.119], [5.918, 8.972, 17.622], [3.631, 3.262, 16.74], [3.7, 4.523, 14.327], [1.193, 5.772, 14.36], [0.66, 6.801, 22.029], [2.86, 6.435, 16.309], [2.132, 6.802, 20.637], [4.616, 8.549, 22.404], [8.499, 8.55, 20.923], [9.654, 6.824, 18.312], [5.796, 1.34, 18.111], [7.383, 6.801, 20.636], [1.807, 8.548, 22.454], [10.209, 9.644, 14.696], [9.864, 8.552, 22.399], [4.614, 5.054, 22.409], [3.463, 0.108, 16.524], [10.252, 2.082, 15.483], [6.153, 7.791, 14.414], [7.479, 5.122, 17.258], [5.742, 6.392, 16.7], [2.304, 5.212, 11.898], [0.394, 0.105, 16.394], [8.09, 7.585, 13.712], [8.026, 8.523, 11.658], [9.917, 5.643, 12.046], [9.206, 8.264, 9.411], [7.743, 6.629, 12.092], [5.204, 7.22, 18.543], [3.174, 10.126, 14.143]]}, "run_times": ["melt and quench of 2 cells with the learned potential PET-MAD, 64 runs (157 atoms): 3,216 to 5,076 s each on 4 vCPUs (AMD EPYC).", "r²SCAN relaxation, 128 runs (157 atoms): 80 to 782 s each on 16 vCPUs (AMD EPYC, Intel Xeon).", "HSE06 single point, 4 runs (157 atoms): 375 to 654 s each on 16 vCPUs (AMD EPYC)."]}